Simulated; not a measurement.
{"formula": "CeSnOS2", "space_group": "P4/nmm", "property": "orbital make-up of the electronic states", "method": {"name": "r²SCAN, with Löwdin's projections of the states", "program": "our DFT code", "known_error": "In our tests on 61 crystals, our DFT code and VASP agreed within 0.05 eV on a centre and 1 point on a share nine times in ten, but another choice of orbitals often changes a share by 10 to 60% of itself, and typically moves a centre by 0.1 eV, or by 0.3 for an early metal's d and 0.7 for a metal's p."}, "notes": ["Our DFT code projects the states on free atoms' orbitals, made orthogonal by Löwdin's method, and our own script averages over energy, so counts and shares are approximate.", "A shell's centre is the mean energy of the middle 80% of its filled states, over all its element's atoms, and its marks are the means around their 10% and 90% points. Its count includes its share of the bonds, so a formally empty shell has one too.", "What a shell has below the lowest energy that is counted, as in the 2s bands of N, O and F, is left out, so its count can be short.", "Energies are from the Fermi level, and states are counted down to −12 eV, or −17 for Sn 5s. A shell may have gaps between its marks, so its centre is a mean and needn't be a level. Weight in a distant band can pull a mark far out, and the centre too.", "Densities of states are of both spins, and are converged to about 5%, except beside narrow peaks and in dips. Those at the Fermi level are averaged over about 0.1 eV, so beside a steep edge they take in its tail.", "The rest of the states lies in shells that aren't named, such as most elements' outer s, or in no orbital, as between the atoms. Most metals' empty p shells aren't projected on, so their neighbours' counts and shares take in part of that weight.", "The d shell of Ce is wide enough to take in part of the neighbours' states, so its weight in the filled states and at the Fermi level can be too high.", "These states are calculated without spin–orbit coupling, which would split Ce 4f and Sn 5p.", "The remaining notes are on the crystal's structure and ground state.", "r²SCAN leaves the 4f electron of trivalent Ce at the Fermi level, which can make an insulator a metal. A partly filled 4f shell has several states in r²SCAN, and a calculation can end in one that is up to 0.1 eV per atom above the lowest.", "r²SCAN can give a metal moments that are too large, or that the real one lacks, and can choose the wrong order."], "caution": "The crystal's structure or ground state is in some doubt; see the notes after the results.", "values": {"filled_shells": {"Ce 5d": {"electrons_per_atom": 1.3, "centre_eV": -4.29, "lower_mark_eV": -5.3, "upper_mark_eV": -2.4}, "Ce 4f": {"electrons_per_atom": 1.0, "centre_eV": -1.19, "lower_mark_eV": -4.1, "upper_mark_eV": 0.0}, "Sn 5s": {"electrons_per_atom": 1.7, "centre_eV": -6.16, "lower_mark_eV": -11.1, "upper_mark_eV": -0.7}, "Sn 5p": {"electrons_per_atom": 1.4, "centre_eV": -3.82, "lower_mark_eV": -5.6, "upper_mark_eV": -1.3}, "O 2p": {"electrons_per_atom": 4.6, "centre_eV": -4.2, "lower_mark_eV": -5.1, "upper_mark_eV": -2.8}, "S 3p": {"electrons_per_atom": 4.6, "centre_eV": -3.09, "lower_mark_eV": -5.8, "upper_mark_eV": -1.6}}, "states_at_the_fermi_level_per_eV_per_atom": 0.9, "mean_states_per_eV_per_atom_in_ranges_from_the_fermi_level": {"−1.5 to 0 eV": 0.26, "−0.3 to 0 eV": 0.57, "0 to 0.3 eV": 0.49, "0 to 1.5 eV": 1.61}, "shares_at_the_fermi_level_percent": {"Ce 4f": 76, "S 3p": 11, "Sn 5s": 7, "Sn 5p": 3, "Ce 5d": 1, "O 2p": 1, "the rest": 1}, "states_at_the_fermi_level_per_eV_per_atom_of_its_element": {"Ce 5d": 0.051, "Ce 4f": 3.41, "Sn 5s": 0.3, "Sn 5p": 0.15, "O 2p": 0.036, "S 3p": 0.25}}, "structure": {"origin_choice": 2, "cell": {"a": 3.895, "c": 13.598}, "sites": [["Ce", "2c", 0.25, 0.25, 0.0945], ["Sn", "2c", 0.25, 0.25, 0.623], ["O", "2a", 0.75, 0.25, 0], ["S", "2c", 0.25, 0.25, 0.3894], ["S", "2c", 0.25, 0.25, 0.8101]], "relaxed_in": "r²SCAN", "starting_structure": "a calculated one, made by putting other elements into a structure from the Materials Project or the Crystallography Open Database and relaxing it with the learned potential PET-OMat"}, "ground_state": {"method": "r²SCAN", "program": "our DFT code", "energy_above_hull_meV_per_atom": 10, "magnetic_order": "ferromagnetic", "kind_of_order_is_decided_in_this_method": false}, "notes_on_the_results": {"notes": ["Within 1.5 eV of the Fermi level the density of states, per eV and atom and averaged over about 0.1 eV, is highest (4.33) at +1.25 eV. Within 1.5 eV of the Fermi level it is lowest (0.15) at −1.05 eV.", "The remaining notes are on the crystal's structure and ground state.", "The magnetic order is undecided, since the lowest states are too close to rank with confidence."]}, "run_times": {"this_property": ["Our DFT code, r²SCAN single point with density of states (10 atoms, 462 k-points, 1,445-point k-mesh for the density of states, spin-polarised): 98 s on 16 vCPUs (Intel Xeon)."]}}